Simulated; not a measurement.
{"material": "PtSi on ZnSe(110)", "family": "semiconductors under one contact", "design": {"semiconductor": "ZnSe", "face": "(110)", "contact": "PtSi"}, "name": "PtSi on ZnSe(110)", "semiconductor": "ZnSe", "semiconductor_face": "(110)", "contact": "PtSi", "contact_structure": "MnP type", "contact_space_group": "Pnma", "spin": "none, so any magnetic order is left out", "terminating_element": null, "segregated_element": null, "method": "Periodic cells of alternating semiconductor and contact, each with two interfaces and its own orientation of the contact, which takes the strain. The learned potential PET-MAD chose each cell's endings and arrangement. Our DFT code then relaxed all but the semiconductor's middle in r²SCAN (PAW, 480 eV). A barrier joins r²SCAN's Fermi level to the bulk's HSE06 band edges through the electrostatic potential in that middle, with spin–orbit coupling in the valence edge. It and the interface energy are means of the cell's two interfaces. The interface energy is against the bulk semiconductor and the strained contact, whose strain energy is the learned potential's, at the chemical potentials given, which are in the middle of any range that is left free, and against the pure element for any added atoms. That with no reservoir has each cell at the potentials that favour it least, of those that the two crystals allow. A relaxation has settled once its forces are under 0.12 eV/Å and the next step promises under 0.03 eV, or once they are under 0.35 eV/Å and two steps have gained under 0.03 eV.", "check_against_measurements": {"summary": "The calculated electron barriers were compared with 84 published values, for cleanly laid metals and a few silicides on 16 semiconductors, and their difference between two semiconductors under one contact was 0.42 eV off (root mean square), or 0.38 eV without two partly finished cases. Diamond, SiC, GaN and ZnO were then set aside, as their barriers had been 0.6 to 1.2 eV off in separate checks of changing the contact, and on the other eleven it was 0.30 eV off, against 0.58 eV for predicting none, with barriers that were 0.16 eV too low on average, and nearly 0.4 eV on ZnS, ZnTe and CdTe. The difference between two contacts on one III–V crystal was worse than predicting none, and so was that between two nitrides or other such compounds on Si or Ge. On Ge, counting a later comparison, six of the seven contacts that were calculated under 0.35 eV measure 0.49 to 0.60. The ordered alloys, InAs, GaSb, AlSb, AlP, BP, BAs, BeTe, CdSe, the polar faces of CdS, compound contacts on any of these but Si and Ge, hole barriers, interface energies and the effect of changing the face are unchecked.", "properties": {"electron barrier": {"bar": "missed, with an error in a change of 0.42 eV, against a bar of 0.40 and 1.50 for predicting no change, once two partly finished cases are counted", "least_change_taken_as_resolved": "0.45 eV"}}, "failed": {"a barrier's change between two contacts on one III–V crystal": "an error in a change of 0.22 eV, against a bar of 0.40 and 0.17 for predicting no change", "a barrier's change between two nitrides or other such compounds on Si or Ge": "an error in a change of 0.36 eV, against a bar of 0.40 and 0.26 for predicting no change"}}, "notes": ["every interface is clean and at 0 K; the search lets the outer 3 to 4 Å of each crystal mix, which for a reactive metal can take up most or all of the contact, as that may be only 11 Å thick", "the search is short and can miss the lowest arrangement, and the barriers have no image lowering or band bending", "the k-mesh is shifted to leave out the zone's centre, so states at a band's very edge aren't sampled; a negative barrier means that the Fermi level lies in the band, and its size is rough", "VASP supplied the band edges' small steps from the k-mesh to the true extrema, and the spin–orbit shift"], "electron_barrier_eV": 1.18, "hole_barrier_eV": 1.11, "hse06_band_gap_eV": 2.29, "interface_energy_J_per_m2": 1.1, "interface_energy_with_no_reservoir_J_per_m2": 1.4, "values_are": "means over the cells", "cells_without_a_result": 0, "barrier_standard_error_eV": 0.16, "barrier_standard_error_is": "from the difference between a cell's two interfaces", "chemical_potentials_against_the_elements_eV": {"Zn": -0.85, "Se": -0.85, "Pt": -0.69, "Si": -0.69}, "cells": [{"contact_face": "(010)", "contact_strains_percent": [1.1, 0.9], "area_angstrom2": 68.1, "formula": "Pt33Se40Si29Zn39", "electron_barrier_eV": 0.97, "hole_barrier_eV": 1.32, "interface_energy_J_per_m2": 1.11, "rough_electron_barriers_at_the_semiconductors_upper_and_lower_faces_from_the_field_in_its_middle_eV": [0.89, 1.06], "k_mesh": [6, 2, 1], "largest_force_eV_per_angstrom": 0.031, "relaxation_settled": true, "thickest_mixed_layer_angstrom": 0.2, "contact_atoms": 62, "contact_atoms_over_3.6_angstrom_from_the_semiconductors": 46, "structure_from_the_learned_potential": {"lattice_angstrom": [[0.0, 5.667, 0.0], [-12.022, 0.0, 0.0], [2.2, 1.145, 40.999]], "species": ["Pt", "Pt", "Pt", "Si", "Si", "Si", "Si", "Pt", "Si", "Pt", "Si", "Pt", "Pt", "Pt", "Si", "Se", "Pt", "Zn", "Se", "Se", "Se", "Zn", "Zn", "Se", "Se", "Se", "Zn", "Zn", "Zn", "Zn", "Zn", "Zn", "Se", "Se", "Se", "Se", "Se", "Se", "Zn", "Zn", "Zn", "Se", "Se", "Se", "Zn", "Zn", "Zn", "Se", "Se", "Se", "Zn", "Zn", "Zn", "Se", "Se", "Se", "Zn", "Zn", "Zn", "Se", "Se", "Se", "Zn", "Zn", "Zn", "Se", "Se", "Se", "Zn", "Zn", "Zn", "Se", "Se", "Se", "Zn", "Zn", "Zn", "Se", "Se", "Se", "Zn", "Zn", "Zn", "Zn", "Zn", "Zn", "Se", "Se", "Se", "Zn", "Se", "Se", "Zn", "Se", "Zn", "Si", "Pt", "Si", "Pt", "Pt", "Pt", "Si", "Si", "Si", "Si", "Pt", "Pt", "Pt", "Pt", "Pt", "Pt", "Si", "Si", "Si", "Si", "Pt", "Pt", "Si", "Si", "Pt", "Pt", "Pt", "Pt", "Si", "Si", "Pt", "Pt", "Si", "Si", "Si", "Si", "Pt", "Pt", "Si", "Si", "Pt", "Pt", "Pt", "Pt", "Si", "Si"], "cartesian_positions_angstrom": [[-5.751, 1.441, -16.697], [-11.727, 1.561, -16.479], [-5.103, 4.207, -16.438], [-3.522, 0.373, -16.326], [-9.447, 0.448, -16.302], [-1.415, 3.351, -16.27], [-7.368, 3.384, -16.236], [-11.192, 4.394, -16.073], [-4.387, 2.446, -14.868], [-8.049, 1.567, -14.821], [-10.211, 2.504, -14.709], [-2.201, 1.547, -14.722], [-8.747, 4.452, -14.63], [-2.784, 4.377, -14.628], [-0.497, 5.374, -14.238], [-5.891, 1.313, -13.538], [-11.886, 1.794, -13.313], [-2.137, 2.703, -12.219], [-8.058, 4.311, -12.113], [-0.044, 4.251, -12.102], [-3.958, 4.325, -12.081], [-9.9, 2.746, -11.993], [-5.997, 3.031, -11.836], [-2.002, 1.441, -10.072], [-10.031, 1.4, -9.975], [-6.002, 1.435, -9.957], [-8.013, 5.702, -10.043], [-3.98, 5.683, -10.045], [-0.033, 5.693, -9.999], [-2.017, 2.829, -8.028], [-10.004, 2.851, -7.992], [-6.005, 2.848, -7.979], [-0.006, 4.242, -8.03], [-8.011, 4.264, -8.039], [-4.002, 4.264, -8.03], [-2.004, 1.417, -6.011], [-10.018, 1.417, -6.011], [-6.011, 1.417, -6.011], [0.0, 0.0, -6.011], [-8.014, 0.0, -6.011], [-4.007, 0.0, -6.011], [0.0, 4.25, -4.007], [-8.014, 4.25, -4.007], [-4.007, 4.25, -4.007], [-10.018, 2.834, -4.007], [-6.011, 2.834, -4.007], [-2.004, 2.834, -4.007], [-10.018, 1.417, -2.004], [-6.011, 1.417, -2.004], [-2.004, 1.417, -2.004], [-8.014, 0.0, -2.004], [-4.007, 0.0, -2.004], [0.0, 0.0, -2.004], [-8.014, 4.25, 0.0], [-4.007, 4.25, 0.0], [0.0, 4.25, 0.0], [-6.011, 2.834, 0.0], [-2.004, 2.834, 0.0], [-10.018, 2.834, 0.0], [-6.011, 1.417, 2.004], [-2.004, 1.417, 2.004], [-10.018, 1.417, 2.004], [-4.007, 0.0, 2.004], [0.0, 0.0, 2.004], [-8.014, 0.0, 2.004], [-4.007, 4.25, 4.007], [0.0, 4.25, 4.007], [-8.014, 4.25, 4.007], [-2.004, 2.834, 4.007], [-10.018, 2.834, 4.007], [-6.011, 2.834, 4.007], [-2.004, 1.417, 6.011], [-10.018, 1.417, 6.011], [-6.011, 1.417, 6.011], [0.0, 0.0, 6.011], [-8.014, 0.0, 6.011], [-4.007, 0.0, 6.011], [-8.004, 4.238, 7.988], [-4.002, 4.254, 8.029], [-0.02, 4.242, 8.033], [-10.026, 2.848, 7.994], [-5.995, 2.833, 8.01], [-2.016, 2.814, 8.025], [-7.95, 5.737, 9.911], [-4.057, 5.673, 10.02], [-0.007, 5.669, 10.028], [-10.02, 1.373, 9.958], [-2.023, 1.372, 10.049], [-5.986, 1.496, 10.064], [-9.83, 2.814, 11.863], [-8.01, 4.423, 11.912], [-0.04, 4.088, 11.958], [-2.142, 2.742, 12.047], [-4.149, 4.288, 12.111], [-6.162, 2.735, 12.248], [-7.317, 1.65, 14.096], [-8.967, 5.416, 14.149], [-11.185, 4.387, 14.143], [-3.53, 2.429, 14.141], [-2.995, 5.268, 14.174], [-9.604, 2.54, 14.405], [-2.216, 3.545, 15.643], [-4.258, 0.79, 15.684], [-10.388, 0.749, 15.777], [-8.1, 3.754, 15.749], [-0.624, 5.448, 15.815], [-6.558, 5.594, 15.826], [0.018, 2.655, 15.819], [-5.927, 2.676, 15.924], [-8.982, 5.466, 17.643], [-2.935, 5.491, 17.583], [-7.294, 1.568, 17.551], [-1.308, 1.615, 17.503], [-5.217, 4.48, 17.514], [-11.265, 4.41, 17.524], [-9.534, 2.639, 17.471], [-3.578, 2.664, 17.525], [-10.307, 0.803, 19.37], [-4.296, 0.805, 19.314], [-6.603, 5.432, 19.357], [-0.579, 5.429, 19.324], [-5.933, 2.602, 19.297], [-11.926, 2.599, 19.282], [-8.234, 3.622, 19.284], [-2.206, 3.626, 19.264], [-8.928, 5.494, 21.199], [-2.914, 5.494, 21.096], [-7.317, 1.616, 21.07], [-1.253, 1.628, 21.094], [-5.227, 4.448, 21.116], [-11.207, 4.452, 21.082], [-9.609, 2.656, 21.03], [-3.565, 2.66, 21.008], [-10.253, 0.81, 23.0], [-4.308, 0.754, 22.876], [-6.599, 5.438, 22.948], [-0.527, 5.457, 22.825], [-5.944, 2.598, 22.759], [-11.93, 2.611, 22.898], [-8.205, 3.638, 22.819], [-2.162, 3.671, 22.761]]}, "structure_relaxed_in_r2scan": {"lattice_angstrom": [[0.0, 5.667, 0.0], [-12.022, 0.0, 0.0], [2.213, 1.134, 40.952]], "species": ["Pt", "Pt", "Pt", "Si", "Si", "Si", "Si", "Pt", "Si", "Pt", "Si", "Pt", "Pt", "Pt", "Si", "Se", "Pt", "Zn", "Se", "Se", "Se", "Zn", "Zn", "Se", "Se", "Se", "Zn", "Zn", "Zn", "Zn", "Zn", "Zn", "Se", "Se", "Se", "Se", "Se", "Se", "Zn", "Zn", "Zn", "Se", "Se", "Se", "Zn", "Zn", "Zn", "Se", "Se", "Se", "Zn", "Zn", "Zn", "Se", "Se", "Se", "Zn", "Zn", "Zn", "Se", "Se", "Se", "Zn", "Zn", "Zn", "Se", "Se", "Se", "Zn", "Zn", "Zn", "Se", "Se", "Se", "Zn", "Zn", "Zn", "Se", "Se", "Se", "Zn", "Zn", "Zn", "Zn", "Zn", "Zn", "Se", "Se", "Se", "Zn", "Se", "Se", "Zn", "Se", "Zn", "Si", "Pt", "Si", "Pt", "Pt", "Pt", "Si", "Si", "Si", "Si", "Pt", "Pt", "Pt", "Pt", "Pt", "Pt", "Si", "Si", "Si", "Si", "Pt", "Pt", "Si", "Si", "Pt", "Pt", "Pt", "Pt", "Si", "Si", "Pt", "Pt", "Si", "Si", "Si", "Si", "Pt", "Pt", "Si", "Si", "Pt", "Pt", "Pt", "Pt", "Si", "Si"], "cartesian_positions_angstrom": [[-5.773, 1.435, -16.658], [-11.696, 1.539, -16.514], [-5.147, 4.203, -16.413], [-3.56, 0.361, -16.258], [-9.45, 0.441, -16.306], [-1.406, 3.291, -16.279], [-7.422, 3.343, -16.268], [-11.193, 4.378, -16.064], [-4.396, 2.45, -14.859], [-8.12, 1.564, -14.772], [-10.248, 2.515, -14.694], [-2.213, 1.529, -14.678], [-8.722, 4.452, -14.628], [-2.727, 4.347, -14.664], [-0.511, 5.287, -14.189], [-5.901, 1.298, -13.536], [-11.886, 1.699, -13.308], [-2.126, 2.664, -12.226], [-8.041, 4.303, -12.095], [-0.052, 4.224, -12.042], [-3.941, 4.292, -12.045], [-9.909, 2.754, -12.022], [-5.982, 3.015, -11.827], [-2.004, 1.432, -10.049], [-10.025, 1.414, -9.989], [-5.995, 1.424, -9.938], [-8.01, 5.714, -10.043], [-3.974, 5.662, -10.038], [-0.03, 5.702, -9.999], [-2.013, 2.834, -8.03], [-10.005, 2.856, -7.998], [-6.006, 2.852, -7.981], [-0.0, 4.249, -8.026], [-8.011, 4.268, -8.038], [-4.002, 4.258, -8.011], [-2.004, 1.417, -6.011], [-10.018, 1.417, -6.011], [-6.011, 1.417, -6.011], [0.0, 0.0, -6.011], [-8.014, 0.0, -6.011], [-4.007, 0.0, -6.011], [0.0, 4.25, -4.007], [-8.014, 4.25, -4.007], [-4.007, 4.25, -4.007], [-10.018, 2.834, -4.007], [-6.011, 2.834, -4.007], [-2.004, 2.834, -4.007], [-10.018, 1.417, -2.004], [-6.011, 1.417, -2.004], [-2.004, 1.417, -2.004], [-8.014, 0.0, -2.004], [-4.007, 0.0, -2.004], [0.0, 0.0, -2.004], [-8.014, 4.25, 0.0], [-4.007, 4.25, 0.0], [0.0, 4.25, 0.0], [-6.011, 2.834, 0.0], [-2.004, 2.834, 0.0], [-10.018, 2.834, 0.0], [-6.011, 1.417, 2.004], [-2.004, 1.417, 2.004], [-10.018, 1.417, 2.004], [-4.007, 0.0, 2.004], [0.0, 0.0, 2.004], [-8.014, 0.0, 2.004], [-4.007, 4.25, 4.007], [0.0, 4.25, 4.007], [-8.014, 4.25, 4.007], [-2.004, 2.834, 4.007], [-10.018, 2.834, 4.007], [-6.011, 2.834, 4.007], [-2.004, 1.417, 6.011], [-10.018, 1.417, 6.011], [-6.011, 1.417, 6.011], [0.0, 0.0, 6.011], [-8.014, 0.0, 6.011], [-4.007, 0.0, 6.011], [-7.999, 4.245, 7.983], [-4.001, 4.268, 8.037], [-0.017, 4.255, 8.031], [-10.024, 2.862, 7.994], [-5.989, 2.838, 8.016], [-2.016, 2.829, 8.024], [-7.927, 5.738, 9.916], [-4.061, 5.675, 10.047], [-0.007, 5.697, 10.024], [-10.009, 1.38, 9.946], [-2.03, 1.389, 10.038], [-5.978, 1.519, 10.068], [-9.816, 2.809, 11.862], [-7.99, 4.41, 11.9], [-0.073, 4.106, 11.939], [-2.174, 2.73, 12.056], [-4.151, 4.315, 12.159], [-6.173, 2.713, 12.302], [-7.335, 1.581, 14.098], [-9.011, 5.361, 14.186], [-11.191, 4.336, 14.108], [-3.637, 2.383, 14.077], [-2.944, 5.24, 14.234], [-9.617, 2.5, 14.382], [-2.258, 3.425, 15.576], [-4.276, 0.767, 15.654], [-10.396, 0.737, 15.787], [-8.101, 3.689, 15.72], [-0.573, 5.41, 15.805], [-6.551, 5.545, 15.811], [-0.035, 2.618, 15.769], [-5.93, 2.644, 15.925], [-8.982, 5.42, 17.628], [-2.956, 5.481, 17.495], [-7.301, 1.529, 17.538], [-1.296, 1.608, 17.507], [-5.204, 4.445, 17.482], [-11.264, 4.336, 17.508], [-9.56, 2.59, 17.436], [-3.564, 2.64, 17.514], [-10.31, 0.791, 19.331], [-4.276, 0.762, 19.279], [-6.582, 5.369, 19.282], [-0.585, 5.393, 19.241], [-5.95, 2.543, 19.28], [-11.924, 2.56, 19.302], [-8.256, 3.58, 19.262], [-2.196, 3.603, 19.242], [-8.928, 5.468, 21.115], [-2.905, 5.467, 21.07], [-7.316, 1.585, 21.052], [-1.251, 1.598, 21.094], [-5.218, 4.413, 21.056], [-11.226, 4.422, 21.026], [-9.623, 2.629, 21.045], [-3.562, 2.628, 20.972], [-10.245, 0.782, 22.943], [-4.299, 0.738, 22.834], [-6.589, 5.408, 22.843], [-0.505, 5.402, 22.788], [-5.933, 2.574, 22.749], [-11.972, 2.563, 22.944], [-8.192, 3.626, 22.741], [-2.189, 3.646, 22.728]]}}, {"contact_face": "(111)", "contact_strains_percent": [4.7, -2.6], "area_angstrom2": 45.4, "formula": "Pt18Se26Si16Zn25", "electron_barrier_eV": 1.38, "hole_barrier_eV": 0.91, "interface_energy_J_per_m2": 1.06, "rough_electron_barriers_at_the_semiconductors_upper_and_lower_faces_from_the_field_in_its_middle_eV": [0.91, 1.85], "k_mesh": [4, 4, 1], "largest_force_eV_per_angstrom": 0.066, "relaxation_settled": true, "thickest_mixed_layer_angstrom": 0.0, "contact_atoms": 34, "contact_atoms_over_3.6_angstrom_from_the_semiconductors": 20, "structure_from_the_learned_potential": {"lattice_angstrom": [[4.007, 5.667, 0.0], [-4.007, 5.667, 0.0], [0.548, -1.38, 37.736]], "species": ["Pt", "Pt", "Si", "Si", "Pt", "Si", "Si", "Pt", "Pt", "Pt", "Zn", "Se", "Se", "Se", "Se", "Zn", "Zn", "Zn", "Zn", "Se", "Se", "Se", "Se", "Zn", "Zn", "Se", "Se", "Zn", "Zn", "Se", "Se", "Zn", "Zn", "Se", "Se", "Zn", "Zn", "Se", "Se", "Zn", "Zn", "Se", "Se", "Zn", "Zn", "Se", "Se", "Zn", "Zn", "Se", "Se", "Zn", "Zn", "Zn", "Zn", "Se", "Se", "Se", "Zn", "Se", "Zn", "Pt", "Pt", "Si", "Pt", "Si", "Pt", "Si", "Si", "Pt", "Pt", "Si", "Pt", "Pt", "Si", "Si", "Si", "Pt", "Pt", "Si", "Pt", "Pt", "Si", "Si", "Si"], "cartesian_positions_angstrom": [[0.712, 3.705, -16.383], [2.25, 6.132, -16.033], [0.549, 7.967, -14.947], [-1.796, 5.284, -14.834], [-1.877, 7.764, -14.506], [-0.411, 2.235, -14.727], [2.185, 4.452, -14.238], [-3.942, 5.804, -13.801], [0.35, 5.873, -13.852], [-1.998, 3.398, -13.447], [-2.03, 8.433, -11.981], [0.078, 9.885, -11.861], [-0.053, 4.289, -11.926], [2.007, 7.161, -10.178], [-2.003, 7.082, -9.983], [3.94, 5.762, -9.908], [0.072, 5.759, -9.916], [2.005, 8.417, -8.11], [-2.005, 8.544, -8.002], [0.022, 9.904, -7.993], [-0.023, 4.24, -7.998], [-2.004, 7.084, -6.011], [2.004, 7.084, -6.011], [0.0, 0.0, -6.011], [0.0, 5.667, -6.011], [0.0, 9.918, -4.007], [0.0, 4.25, -4.007], [-2.004, 8.501, -4.007], [-2.004, 2.834, -4.007], [-2.004, 7.084, -2.004], [2.004, 7.084, -2.004], [0.0, 0.0, -2.004], [0.0, 5.667, -2.004], [0.0, 9.918, 0.0], [0.0, 4.25, 0.0], [-2.004, 8.501, 0.0], [-2.004, 2.834, 0.0], [-2.004, 7.084, 2.004], [2.004, 7.084, 2.004], [0.0, 0.0, 2.004], [0.0, 5.667, 2.004], [0.0, 9.918, 4.007], [0.0, 4.25, 4.007], [2.004, 2.834, 4.007], [-2.004, 2.834, 4.007], [-2.004, 7.084, 6.011], [2.004, 7.084, 6.011], [0.0, 0.0, 6.011], [0.0, 5.667, 6.011], [-0.008, 4.228, 8.008], [0.004, 9.922, 8.023], [1.993, 8.51, 7.981], [-1.996, 8.489, 8.046], [-0.061, 5.681, 9.949], [0.077, 11.338, 10.017], [2.013, 7.017, 9.916], [-1.989, 7.153, 10.131], [0.051, 10.003, 12.062], [1.608, 8.13, 12.01], [0.303, 4.514, 12.114], [-1.982, 8.336, 12.378], [1.64, 6.167, 13.706], [-0.884, 3.15, 13.976], [-2.631, 4.904, 14.285], [-2.368, 7.36, 14.748], [-0.004, 7.306, 14.899], [-0.786, 9.899, 15.251], [0.848, 4.309, 15.075], [-0.692, 1.067, 15.31], [1.49, 8.727, 16.23], [-0.912, 5.441, 16.381], [-2.72, 7.454, 17.193], [1.449, 4.315, 17.594], [2.96, 6.802, 17.808], [-0.161, 9.76, 17.648], [0.582, 6.873, 17.596], [-0.864, 3.594, 18.058], [-2.655, 5.54, 18.793], [-1.048, 7.868, 19.003], [1.078, 4.372, 19.989], [1.291, 6.883, 20.353], [-1.213, 3.664, 20.518], [-0.309, 0.935, 20.292], [0.408, 9.359, 20.318], [-1.045, 6.132, 20.782]]}, "structure_relaxed_in_r2scan": {"lattice_angstrom": [[4.007, 5.667, 0.0], [-4.007, 5.667, 0.0], [0.539, -1.419, 37.72]], "species": ["Pt", "Pt", "Si", "Si", "Pt", "Si", "Si", "Pt", "Pt", "Pt", "Zn", "Se", "Se", "Se", "Se", "Zn", "Zn", "Zn", "Zn", "Se", "Se", "Se", "Se", "Zn", "Zn", "Se", "Se", "Zn", "Zn", "Se", "Se", "Zn", "Zn", "Se", "Se", "Zn", "Zn", "Se", "Se", "Zn", "Zn", "Se", "Se", "Zn", "Zn", "Se", "Se", "Zn", "Zn", "Se", "Se", "Zn", "Zn", "Zn", "Zn", "Se", "Se", "Se", "Zn", "Se", "Zn", "Pt", "Pt", "Si", "Pt", "Si", "Pt", "Si", "Si", "Pt", "Pt", "Si", "Pt", "Pt", "Si", "Si", "Si", "Pt", "Pt", "Si", "Pt", "Pt", "Si", "Si", "Si"], "cartesian_positions_angstrom": [[0.684, 3.692, -16.369], [2.241, 6.14, -16.033], [0.543, 7.947, -14.938], [-1.801, 5.288, -14.766], [-1.875, 7.735, -14.504], [-0.396, 2.229, -14.729], [2.182, 4.429, -14.268], [-3.97, 5.789, -13.793], [0.353, 5.854, -13.858], [-1.989, 3.368, -13.45], [-2.024, 8.414, -12.004], [0.104, 9.881, -11.848], [-0.065, 4.291, -11.915], [2.014, 7.148, -10.175], [-2.002, 7.11, -9.97], [3.964, 5.764, -9.89], [0.057, 5.772, -9.903], [2.008, 8.413, -8.106], [-2.006, 8.554, -7.988], [0.027, 9.904, -7.986], [-0.025, 4.245, -7.996], [-2.004, 7.084, -6.011], [2.004, 7.084, -6.011], [0.0, 0.0, -6.011], [0.0, 5.667, -6.011], [0.0, 9.918, -4.007], [0.0, 4.25, -4.007], [-2.004, 8.501, -4.007], [-2.004, 2.834, -4.007], [-2.004, 7.084, -2.004], [2.004, 7.084, -2.004], [0.0, 0.0, -2.004], [0.0, 5.667, -2.004], [0.0, 9.918, 0.0], [0.0, 4.25, 0.0], [-2.004, 8.501, 0.0], [-2.004, 2.834, 0.0], [-2.004, 7.084, 2.004], [2.004, 7.084, 2.004], [0.0, 0.0, 2.004], [0.0, 5.667, 2.004], [0.0, 9.918, 4.007], [0.0, 4.25, 4.007], [2.004, 2.834, 4.007], [-2.004, 2.834, 4.007], [-2.004, 7.084, 6.011], [2.004, 7.084, 6.011], [0.0, 0.0, 6.011], [0.0, 5.667, 6.011], [0.001, 4.249, 8.011], [0.009, 9.935, 8.02], [2.001, 8.53, 7.965], [-1.991, 8.499, 8.036], [-0.042, 5.71, 9.95], [0.093, 11.371, 9.998], [2.038, 7.058, 9.914], [-1.972, 7.182, 10.122], [0.086, 10.0, 12.024], [1.652, 8.106, 12.04], [0.3, 4.524, 12.103], [-1.965, 8.368, 12.366], [1.663, 6.144, 13.694], [-0.927, 3.268, 14.031], [-2.707, 4.968, 14.224], [-2.367, 7.403, 14.726], [-0.028, 7.219, 14.88], [-0.767, 10.013, 15.348], [0.905, 4.27, 15.088], [-0.704, 1.152, 15.302], [1.442, 8.616, 16.196], [-0.906, 5.358, 16.363], [-2.71, 7.392, 17.206], [1.456, 4.223, 17.631], [2.947, 6.8, 17.846], [-0.153, 9.696, 17.67], [0.566, 6.79, 17.607], [-0.888, 3.564, 18.061], [-2.627, 5.466, 18.752], [-1.029, 7.814, 19.044], [1.037, 4.299, 20.005], [1.284, 6.766, 20.333], [-1.245, 3.608, 20.569], [-0.31, 0.879, 20.256], [0.411, 9.314, 20.322], [-1.074, 6.067, 20.776]]}}, {"contact_face": "(101)", "contact_strains_percent": [4.6, -2.0], "area_angstrom2": 90.8, "formula": "Pt48Se52Si47Zn52", "electron_barrier_eV": 1.19, "hole_barrier_eV": 1.1, "interface_energy_J_per_m2": 1.14, "k_mesh": [4, 2, 1], "largest_force_eV_per_angstrom": 0.113, "relaxation_settled": true, "thickest_mixed_layer_angstrom": 0.0, "contact_atoms": 95, "contact_atoms_over_3.6_angstrom_from_the_semiconductors": 72, "structure_from_the_learned_potential": {"lattice_angstrom": [[8.015, 0.0, 0.0], [0.0, 11.334, 0.0], [-3.427, -1.915, 42.839]], "species": ["Pt", "Pt", "Pt", "Pt", "Pt", "Pt", "Si", "Si", "Si", "Si", "Si", "Si", "Si", "Si", "Si", "Si", "Si", "Pt", "Pt", "Si", "Pt", "Pt", "Pt", "Pt", "Zn", "Zn", "Zn", "Zn", "Se", "Se", "Se", "Se", "Se", "Se", "Se", "Se", "Zn", "Zn", "Zn", "Zn", "Zn", "Zn", "Zn", "Zn", "Se", "Se", "Se", "Se", "Se", "Se", "Se", "Se", "Zn", "Zn", "Zn", "Zn", "Se", "Se", "Se", "Se", "Zn", "Zn", "Zn", "Zn", "Se", "Se", "Se", "Se", "Zn", "Zn", "Zn", "Zn", "Se", "Se", "Se", "Se", "Zn", "Zn", "Zn", "Zn", "Se", "Se", "Se", "Se", "Zn", "Zn", "Zn", "Zn", "Se", "Se", "Se", "Se", "Zn", "Zn", "Zn", "Zn", "Se", "Se", "Se", "Se", "Zn", "Zn", "Zn", "Zn", "Se", "Se", "Se", "Se", "Zn", "Zn", "Zn", "Zn", "Zn", "Zn", "Zn", "Zn", "Se", "Se", "Se", "Se", "Se", "Se", "Se", "Zn", "Se", "Zn", "Zn", "Zn", "Pt", "Pt", "Pt", "Si", "Pt", "Pt", "Pt", "Si", "Si", "Si", "Si", "Si", "Si", "Si", "Si", "Si", "Si", "Pt", "Pt", "Pt", "Pt", "Pt", "Pt", "Pt", "Pt", "Pt", "Pt", "Pt", "Pt", "Si", "Si", "Si", "Si", "Si", "Si", "Si", "Si", "Si", "Si", "Si", "Si", "Pt", "Pt", "Pt", "Pt", "Pt", "Pt", "Pt", "Pt", "Pt", "Pt", "Pt", "Pt", "Si", "Si", "Si", "Si", "Si", "Si", "Si", "Si", "Si", "Si", "Si", "Si", "Pt", "Pt", "Pt", "Pt", "Pt", "Pt"], "cartesian_positions_angstrom": [[4.641, 7.126, -16.672], [0.68, 9.417, -16.721], [0.662, 5.597, -16.706], [0.688, 1.823, -16.66], [4.688, 10.899, -16.646], [4.682, 3.358, -16.584], [2.211, 7.395, -16.555], [2.251, 11.224, -16.436], [2.232, 3.619, -16.411], [6.971, 11.06, -15.723], [6.969, 3.543, -15.687], [6.931, 7.261, -15.714], [4.893, 9.093, -14.995], [4.835, 1.619, -14.829], [4.859, 5.481, -14.785], [1.677, 9.296, -14.463], [1.67, 5.568, -14.37], [3.171, 7.414, -14.329], [7.177, 1.626, -14.291], [1.609, 1.662, -14.278], [3.177, 11.175, -14.257], [7.229, 9.125, -14.276], [3.147, 3.681, -14.231], [7.281, 5.417, -14.238], [6.138, 2.497, -12.129], [5.993, 8.731, -12.006], [2.334, 8.284, -12.025], [1.859, 2.977, -11.993], [7.837, 4.355, -11.963], [3.998, 10.157, -11.954], [0.222, 9.778, -11.951], [4.138, 3.936, -11.841], [5.943, 7.156, -10.112], [1.928, 1.448, -10.062], [2.039, 7.01, -10.0], [6.048, 1.362, -9.961], [7.947, 5.763, -9.992], [4.034, 5.623, -10.025], [-0.001, 11.31, -9.948], [3.972, 11.444, -9.927], [5.986, 8.492, -8.028], [1.988, 2.841, -8.023], [2.028, 8.478, -8.015], [6.04, 2.842, -8.001], [8.011, 4.289, -8.028], [3.993, 9.928, -8.008], [4.021, 4.23, -8.01], [0.01, 9.861, -7.998], [6.011, 7.084, -6.011], [6.011, 1.417, -6.011], [2.004, 7.084, -6.011], [2.004, 1.417, -6.011], [0.0, 0.0, -6.011], [0.0, 5.667, -6.011], [4.007, 0.0, -6.011], [4.007, 5.667, -6.011], [0.0, 9.918, -4.007], [0.0, 4.25, -4.007], [4.007, 9.918, -4.007], [4.007, 4.25, -4.007], [2.004, 2.834, -4.007], [2.004, 8.501, -4.007], [6.011, 2.834, -4.007], [6.011, 8.501, -4.007], [2.004, 1.417, -2.004], [2.004, 7.084, -2.004], [6.011, 1.417, -2.004], [6.011, 7.084, -2.004], [4.007, 5.667, -2.004], [4.007, 0.0, -2.004], [0.0, 5.667, -2.004], [0.0, 0.0, -2.004], [4.007, 4.25, 0.0], [4.007, 9.918, 0.0], [0.0, 4.25, 0.0], [0.0, 9.918, 0.0], [6.011, 8.501, 0.0], [6.011, 2.834, 0.0], [2.004, 8.501, 0.0], [2.004, 2.834, 0.0], [6.011, 7.084, 2.004], [6.011, 1.417, 2.004], [2.004, 7.084, 2.004], [2.004, 1.417, 2.004], [0.0, 0.0, 2.004], [0.0, 5.667, 2.004], [4.007, 0.0, 2.004], [4.007, 5.667, 2.004], [0.0, 9.918, 4.007], [0.0, 4.25, 4.007], [4.007, 9.918, 4.007], [4.007, 4.25, 4.007], [2.004, 2.834, 4.007], [2.004, 8.501, 4.007], [6.011, 2.834, 4.007], [6.011, 8.501, 4.007], [2.004, 1.417, 6.011], [2.004, 7.084, 6.011], [6.011, 1.417, 6.011], [6.011, 7.084, 6.011], [4.007, 5.667, 6.011], [4.007, 0.0, 6.011], [0.0, 5.667, 6.011], [0.0, 0.0, 6.011], [3.992, 9.854, 7.982], [0.018, 9.923, 8.003], [8.0, 4.247, 8.022], [4.009, 4.283, 8.026], [2.013, 2.846, 8.019], [6.034, 8.5, 8.015], [5.989, 2.838, 8.01], [1.983, 8.46, 8.034], [0.046, 11.44, 9.921], [3.986, 11.258, 9.961], [4.04, 5.767, 9.982], [8.01, 5.672, 10.035], [5.957, 1.328, 9.953], [2.082, 1.442, 10.046], [1.979, 7.066, 10.068], [6.052, 7.153, 10.079], [7.871, 3.912, 11.772], [0.027, 10.112, 11.926], [4.172, 4.342, 11.954], [5.987, 8.77, 11.914], [3.77, 9.885, 12.036], [2.141, 2.955, 11.997], [5.864, 2.493, 12.1], [1.822, 8.341, 12.196], [0.735, 3.718, 14.177], [4.65, 5.434, 14.22], [0.556, 11.209, 14.185], [2.242, 1.629, 14.23], [4.837, 9.09, 14.233], [4.753, 1.572, 14.228], [0.647, 7.347, 14.235], [2.242, 5.613, 14.286], [7.093, 1.651, 14.747], [7.041, 5.458, 14.834], [7.092, 9.108, 14.928], [4.93, 3.513, 15.623], [4.984, 7.288, 15.707], [4.9, 10.989, 15.676], [1.659, 11.171, 16.29], [1.676, 3.624, 16.346], [1.718, 7.478, 16.331], [7.24, 3.327, 16.53], [3.206, 1.817, 16.568], [7.213, 10.896, 16.605], [3.201, 9.386, 16.632], [3.212, 5.599, 16.636], [7.291, 7.128, 16.661], [4.903, 7.475, 18.131], [4.892, 11.277, 18.119], [4.903, 3.7, 18.08], [0.879, 8.999, 18.203], [0.882, 1.425, 18.137], [0.875, 5.178, 18.168], [6.482, 9.26, 18.285], [6.495, 1.706, 18.25], [6.492, 5.459, 18.287], [3.221, 9.076, 19.01], [3.207, 1.519, 19.0], [3.207, 5.28, 19.029], [1.142, 7.179, 19.712], [1.141, 10.985, 19.719], [1.151, 3.399, 19.722], [5.884, 7.403, 20.418], [5.876, 11.191, 20.399], [5.882, 3.625, 20.383], [3.476, 7.053, 20.59], [3.474, 10.842, 20.585], [3.486, 3.275, 20.584], [7.425, 9.405, 20.629], [7.436, 1.836, 20.61], [7.434, 5.612, 20.629], [1.08, 7.515, 22.134], [1.073, 11.291, 22.145], [1.076, 3.723, 22.144], [5.024, 8.951, 22.183], [5.022, 1.386, 22.186], [5.023, 5.154, 22.191], [2.626, 9.303, 22.364], [2.628, 1.738, 22.383], [2.624, 5.512, 22.372], [7.371, 9.106, 23.043], [7.364, 1.529, 23.037], [7.365, 5.288, 23.047], [5.288, 7.16, 23.716], [5.294, 10.954, 23.754], [5.306, 3.369, 23.737], [2.018, 7.38, 24.48], [2.013, 11.166, 24.516], [2.02, 3.583, 24.491], [7.625, 7.101, 24.576], [7.634, 10.889, 24.621], [7.636, 3.297, 24.623], [3.592, 9.384, 24.655], [3.59, 1.805, 24.689], [3.583, 5.592, 24.678]]}, "structure_relaxed_in_r2scan": {"lattice_angstrom": [[8.015, 0.0, 0.0], [0.0, 11.334, 0.0], [-3.333, -1.886, 42.817]], "species": ["Pt", "Pt", "Pt", "Pt", "Pt", "Pt", "Si", "Si", "Si", "Si", "Si", "Si", "Si", "Si", "Si", "Si", "Si", "Pt", "Pt", "Si", "Pt", "Pt", "Pt", "Pt", "Zn", "Zn", "Zn", "Zn", "Se", "Se", "Se", "Se", "Se", "Se", "Se", "Se", "Zn", "Zn", "Zn", "Zn", "Zn", "Zn", "Zn", "Zn", "Se", "Se", "Se", "Se", "Se", "Se", "Se", "Se", "Zn", "Zn", "Zn", "Zn", "Se", "Se", "Se", "Se", "Zn", "Zn", "Zn", "Zn", "Se", "Se", "Se", "Se", "Zn", "Zn", "Zn", "Zn", "Se", "Se", "Se", "Se", "Zn", "Zn", "Zn", "Zn", "Se", "Se", "Se", "Se", "Zn", "Zn", "Zn", "Zn", "Se", "Se", "Se", "Se", "Zn", "Zn", "Zn", "Zn", "Se", "Se", "Se", "Se", "Zn", "Zn", "Zn", "Zn", "Se", "Se", "Se", "Se", "Zn", "Zn", "Zn", "Zn", "Zn", "Zn", "Zn", "Zn", "Se", "Se", "Se", "Se", "Se", "Se", "Se", "Zn", "Se", "Zn", "Zn", "Zn", "Pt", "Pt", "Pt", "Si", "Pt", "Pt", "Pt", "Si", "Si", "Si", "Si", "Si", "Si", "Si", "Si", "Si", "Si", "Pt", "Pt", "Pt", "Pt", "Pt", "Pt", "Pt", "Pt", "Pt", "Pt", "Pt", "Pt", "Si", "Si", "Si", "Si", "Si", "Si", "Si", "Si", "Si", "Si", "Si", "Si", "Pt", "Pt", "Pt", "Pt", "Pt", "Pt", "Pt", "Pt", "Pt", "Pt", "Pt", "Pt", "Si", "Si", "Si", "Si", "Si", "Si", "Si", "Si", "Si", "Si", "Si", "Si", "Pt", "Pt", "Pt", "Pt", "Pt", "Pt"], "cartesian_positions_angstrom": [[4.632, 7.117, -16.673], [0.726, 9.393, -16.704], [0.681, 5.568, -16.703], [0.685, 1.797, -16.686], [4.649, 10.858, -16.62], [4.653, 3.358, -16.561], [2.221, 7.389, -16.52], [2.233, 11.246, -16.393], [2.217, 3.599, -16.388], [6.942, 11.055, -15.699], [6.959, 3.549, -15.673], [6.935, 7.272, -15.733], [4.914, 9.06, -14.971], [4.866, 1.582, -14.842], [4.89, 5.462, -14.803], [1.693, 9.346, -14.393], [1.683, 5.574, -14.342], [3.162, 7.432, -14.301], [7.196, 1.637, -14.319], [1.592, 1.691, -14.222], [3.157, 11.256, -14.23], [7.251, 9.12, -14.304], [3.123, 3.706, -14.21], [7.315, 5.442, -14.273], [6.172, 2.491, -12.159], [5.962, 8.726, -12.054], [2.362, 8.285, -11.986], [1.819, 3.013, -11.979], [7.82, 4.408, -11.958], [4.008, 10.179, -11.955], [0.23, 9.683, -11.938], [4.138, 3.88, -11.822], [5.919, 7.17, -10.112], [1.919, 1.458, -10.049], [2.059, 6.993, -9.977], [6.072, 1.368, -9.966], [7.932, 5.804, -9.993], [4.046, 5.585, -10.049], [0.01, 11.297, -9.972], [3.976, 11.471, -9.93], [5.978, 8.498, -8.036], [1.984, 2.851, -8.023], [2.034, 8.483, -8.018], [6.045, 2.843, -8.008], [8.008, 4.3, -8.031], [3.993, 9.941, -8.008], [4.025, 4.224, -8.002], [0.01, 9.86, -8.004], [6.011, 7.084, -6.011], [6.011, 1.417, -6.011], [2.004, 7.084, -6.011], [2.004, 1.417, -6.011], [0.0, 0.0, -6.011], [0.0, 5.667, -6.011], [4.007, 0.0, -6.011], [4.007, 5.667, -6.011], [0.0, 9.918, -4.007], [0.0, 4.25, -4.007], [4.007, 9.918, -4.007], [4.007, 4.25, -4.007], [2.004, 2.834, -4.007], [2.004, 8.501, -4.007], [6.011, 2.834, -4.007], [6.011, 8.501, -4.007], [2.004, 1.417, -2.004], [2.004, 7.084, -2.004], [6.011, 1.417, -2.004], [6.011, 7.084, -2.004], [4.007, 5.667, -2.004], [4.007, 0.0, -2.004], [0.0, 5.667, -2.004], [0.0, 0.0, -2.004], [4.007, 4.25, 0.0], [4.007, 9.918, 0.0], [0.0, 4.25, 0.0], [0.0, 9.918, 0.0], [6.011, 8.501, 0.0], [6.011, 2.834, 0.0], [2.004, 8.501, 0.0], [2.004, 2.834, 0.0], [6.011, 7.084, 2.004], [6.011, 1.417, 2.004], [2.004, 7.084, 2.004], [2.004, 1.417, 2.004], [0.0, 0.0, 2.004], [0.0, 5.667, 2.004], [4.007, 0.0, 2.004], [4.007, 5.667, 2.004], [0.0, 9.918, 4.007], [0.0, 4.25, 4.007], [4.007, 9.918, 4.007], [4.007, 4.25, 4.007], [2.004, 2.834, 4.007], [2.004, 8.501, 4.007], [6.011, 2.834, 4.007], [6.011, 8.501, 4.007], [2.004, 1.417, 6.011], [2.004, 7.084, 6.011], [6.011, 1.417, 6.011], [6.011, 7.084, 6.011], [4.007, 5.667, 6.011], [4.007, 0.0, 6.011], [0.0, 5.667, 6.011], [0.0, 0.0, 6.011], [3.99, 9.856, 7.979], [0.016, 9.933, 8.004], [8.0, 4.251, 8.021], [4.011, 4.293, 8.027], [2.013, 2.857, 8.019], [6.036, 8.508, 8.017], [5.988, 2.845, 8.016], [1.975, 8.468, 8.038], [0.05, 11.46, 9.931], [3.98, 11.251, 9.964], [4.034, 5.797, 9.98], [8.006, 5.665, 10.053], [5.945, 1.33, 9.951], [2.086, 1.453, 10.033], [1.966, 7.082, 10.069], [6.056, 7.164, 10.076], [7.848, 3.896, 11.758], [0.019, 10.122, 11.94], [4.137, 4.379, 11.947], [5.984, 8.76, 11.936], [3.759, 9.888, 12.045], [2.135, 2.961, 12.009], [5.804, 2.516, 12.092], [1.811, 8.327, 12.231], [0.696, 3.75, 14.182], [4.613, 5.437, 14.253], [0.504, 11.253, 14.185], [2.225, 1.634, 14.193], [4.811, 9.05, 14.246], [4.746, 1.569, 14.238], [0.607, 7.319, 14.229], [2.222, 5.606, 14.259], [7.081, 1.706, 14.709], [6.987, 5.426, 14.862], [7.064, 9.1, 14.935], [4.91, 3.496, 15.61], [4.973, 7.279, 15.719], [4.85, 10.97, 15.666], [1.607, 11.22, 16.274], [1.677, 3.653, 16.325], [1.67, 7.505, 16.322], [7.236, 3.332, 16.538], [3.178, 1.826, 16.59], [7.179, 10.87, 16.606], [3.117, 9.432, 16.621], [3.174, 5.638, 16.639], [7.264, 7.122, 16.658], [4.867, 7.473, 18.149], [4.861, 11.259, 18.126], [4.903, 3.704, 18.072], [0.845, 8.954, 18.241], [0.847, 1.385, 18.172], [0.868, 5.173, 18.195], [6.451, 9.25, 18.274], [6.468, 1.698, 18.23], [6.484, 5.466, 18.277], [3.197, 9.084, 18.985], [3.173, 1.504, 18.988], [3.198, 5.274, 19.012], [1.123, 7.152, 19.734], [1.127, 10.943, 19.731], [1.134, 3.371, 19.719], [5.861, 7.384, 20.422], [5.856, 11.168, 20.4], [5.866, 3.602, 20.383], [3.458, 7.057, 20.579], [3.462, 10.85, 20.58], [3.478, 3.272, 20.558], [7.408, 9.37, 20.625], [7.419, 1.805, 20.598], [7.42, 5.586, 20.616], [1.127, 7.487, 22.143], [1.118, 11.261, 22.149], [1.104, 3.69, 22.142], [5.065, 8.976, 22.183], [5.064, 1.4, 22.184], [5.057, 5.156, 22.182], [2.672, 9.287, 22.37], [2.672, 1.721, 22.371], [2.662, 5.486, 22.357], [7.418, 9.086, 23.035], [7.412, 1.512, 23.027], [7.397, 5.265, 23.018], [5.332, 7.18, 23.73], [5.352, 10.961, 23.756], [5.343, 3.373, 23.739], [2.074, 7.371, 24.501], [2.077, 11.158, 24.551], [2.07, 3.58, 24.492], [7.683, 7.076, 24.514], [7.709, 10.884, 24.58], [7.686, 3.311, 24.579], [3.661, 9.358, 24.649], [3.65, 1.797, 24.671], [3.663, 5.582, 24.635]]}}], "notes_on_the_results": {"notes": ["the search could add or remove atoms at the chemical potentials given, as if from a reservoir, and the interface energy includes what that gained; had the two crystals been their only source, with pure elements left over, the same cells would give 1.40 J/m², or less if those elements reacted in turn", "the calculated gap is 0.2 to 0.4 eV narrower than the measured one"]}, "run_times": ["structure search with the learned potential PET-MAD, 3 runs (85 to 199 atoms): 338 to 848 s each on 16 vCPUs (AMD EPYC, Intel Xeon).", "r²SCAN relaxation in our DFT code, 2 runs (85 to 141 atoms): 100 to 259 s each on 16 vCPUs (AMD EPYC).", "r²SCAN single point in our DFT code (141 atoms): 745 s on 16 vCPUs (AMD EPYC).", "r²SCAN single point in our DFT code (85 atoms): 70 s on 16 vCPUs (AMD EPYC).", "r²SCAN relaxation in our DFT code (199 atoms): 602 s on 60 vCPUs (AMD EPYC).", "r²SCAN single point in our DFT code (199 atoms): 149 s on 60 vCPUs (Intel Xeon)."]}